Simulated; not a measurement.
{"formula": "RhO2", "space_group": "Pa-3", "property": "plasma frequency and Fermi velocity", "method": {"name": "r²SCAN", "program": "The DFT code and BoltzTraP2 26.3.1", "known_error": "In our tests on 28 metals, its plasma frequencies missed the measured ones by 13% in the median and were mostly too high, most of all in the magnets Fe and FeSn, at 1.7 and 2.6 times the measured."}, "notes": ["BoltzTraP2 interpolated the bands from 292 irreducible k-points. The sums over the Fermi surface are at 300 K, without spin–orbit coupling. The plasma frequency is Drude's, unscreened. All electrons are taken to have one mean free path λ, which isn't calculated. Correlations that make electrons heavier are left out.", "These are the figures of the magnetic order that is given, and can change much with that order.", "The remaining notes are on the crystal's structure and ground state.", "Without a U, r²SCAN can turn an insulating oxide or halide with moments into a metal.", "r²SCAN can give a metal moments that are too large, or that the real one lacks, and can choose the wrong order."], "caution": "The crystal's structure or ground state is in some doubt; see the notes after the results.", "structure": {"cell": {"a": 4.843}, "sites": [["Rh", "4a", 0, 0, 0], ["O", "8c", 0.3527, 0.3527, 0.3527]], "relaxed_in": "r²SCAN", "starting_structure": "a calculated one from the Open Quantum Materials Database"}, "values": {"plasma_frequency_eV": 2.42, "rms_fermi_velocity_1e5_m_per_s": 2.58, "resistivity_times_mean_free_path_1e-16_ohm_m2": 23.2, "spin_polarisation_of_current_percent": -15}, "ground_state": {"method": "r²SCAN", "program": "dft", "energy_above_hull_meV_per_atom": 56, "magnetic_order": "ferromagnetic"}, "notes_on_the_results": {"notes": ["The mean plasma frequency is 1.58 eV for the majority spin and 1.84 eV for the minority spin, which add in squares. In these sums the two spins have 0.22 and 0.10 states per eV and atom, with root-mean-square velocities of 2.04 and 3.44 × 10⁵ m/s. With one relaxation time, the current's spin polarisation is 15%, in favour of the minority spin.", "The remaining notes are on the crystal's structure and ground state.", "The crystal lies 56 meV per atom above another structure of this formula, a measured one (COD 1538934) in space group P4_2/mnm.", "The ground state leaves out spin–orbit coupling, which is strong on Rh, and can change or remove the moments, and with them the order and any gap."]}, "run_times": {"this_property": ["r²SCAN single point with band energies, 5 runs (12 atoms, 864 k-points, spin-polarised): from 6 s (bands at 48 k-points) to 12 s (bands at 320 k-points) on 16 vCPUs (AMD EPYC), summing to 47 s.", "BoltzTraP2, band interpolation and Boltzmann transport, 3 runs (12 atoms, 10 bands): from 4 s (48 irreducible k-points) to 5 s (292 irreducible k-points) on 4 vCPUs (AMD EPYC), summing to 14 s.", "Together these used 13 vCPU-minutes."]}}